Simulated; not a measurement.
{"material": "amorphous Sb₄₁Se₅₉", "family": "infrared chalcogenide glasses", "design": {"base": "Sb", "second": "Se", "second_percent": 59, "third": null, "third_percent": 0, "fourth": null, "fourth_percent": 0}, "nominal_atomic_percent": {"Sb": 41.0, "Se": 59.0}, "method": "One cell of this glass, which learned potentials quenched from the melt and DFT then relaxed. One cell's values scatter about the glass's. The melts were cooled under a load, which was chosen to bring six trial glasses near their measured densities. So fast a quench leaves more disorder than a real glass has, and the composition may really crystallise or unmix. VASP then calculated the cells in r²SCAN+rVV10 at one k-point, without spin. A cell counts as relaxed if no force is over 0.15 eV/Å. A learned potential proposes how the ions follow a strain or a field, and directions in which it slides are pinned. That can leave one cell's modulus a fifth too high. The moduli are Voigt's averages, an upper bound. Neighbours are counted within 0.4 Å of the sum of their covalent radii but not across four-membered rings, and their means are over the atoms. The mean bond length averages each kind of bond's median. The formation energy is from the elements' crystals and molecules, whose runs had their own cutoff and k-meshes, with no correction. The electrons' responses are plain r²SCAN's. The spectrum is of independent electrons on a finer mesh, with the empty bands raised by HSE06's shift. Tauc's line is fitted where α is 100,000 to 400,000 per cm. The index is at 1550 nm, from that spectrum alone. The index leaves out the defects' absorption, below the Tauc gap or under 0.25 eV in r²SCAN. A nearly gapless cell's index can be a fifth from the others'.", "check_against_measurements": {"summary": "Against measurements on chalcogenide films and glasses, this method's mean error, and its root-mean-square error in a change, were: density 3% low and 4% (32 cases, and 1 with no value); Young's modulus 14% low and 20% (32 cases); index 7% high and 11% (18 cases); dielectric constant κ 4% high and 24% (8 cases, and 2 with no value); Tauc gap 22% low and 29% (27 cases). Over amorphous materials of all sorts, they were 1% high and 2% for 50 bond lengths, and 1% high and 13% for 53 coordination numbers. Between like materials the Tauc gap did no better than predicting no change. There were too few cases to judge dielectric constant κ. No formation energy or thermal conductivity was compared.", "properties": {"density": {"bar": "met", "least_change_taken_as_resolved": "10%"}, "Young's modulus": {"bar": "missed, with an error in a change of 20%, against a bar of 13% and 44% for predicting no change", "least_change_taken_as_resolved": "22%"}, "refractive index": {"bar": "missed, with an error in a change of 11%, against a bar of 3.5% and 22% for predicting no change", "least_change_taken_as_resolved": "13%"}, "mean bond length": {"bar": "missed, with an error in a change of 2.7% among films, against a bar of 2% and 22% for predicting no change", "least_change_taken_as_resolved": "4%"}, "mean coordination number": {"bar": "missed, with an error in a change of 13% (15% among films), against a bar of 10% and 69% for predicting no change", "least_change_taken_as_resolved": "17%"}}, "failed": {"Tauc gap, between like materials": "an error in a change of 29%, against a bar of 9% and 24% for predicting no change"}}, "atoms_in_the_cell": {"Sb": 40, "Se": 58}, "density_g_per_cm3": 5.277, "youngs_modulus_gpa": 20.886, "mean_coordination": 2.592, "mean_bond_length_angstrom": 2.66, "formation_energy_ev_per_atom": -0.194, "bulk_modulus_gpa": 16.894, "shear_modulus_gpa": 8.07, "failures": [], "structure_from_the_learned_potential": {"cubic_cell_side_angstrom": 14.255, "positions_angstrom": {"Sb": [[3.671, 10.69, 9.424], [10.926, 11.314, 5.43], [11.353, 5.117, 4.832], [8.938, 11.871, 1.945], [12.13, 1.72, 7.008], [7.263, 3.475, 1.382], [7.731, 2.916, 11.35], [1.583, 0.452, 7.002], [8.702, 0.283, 5.768], [0.772, 7.943, 1.474], [6.466, 10.112, 11.757], [0.016, 3.654, 2.059], [13.551, 12.489, 10.434], [0.131, 6.867, 11.128], [4.4, 1.961, 9.485], [5.119, 12.734, 6.608], [11.161, 7.58, 9.225], [2.496, 11.305, 3.974], [0.172, 11.673, 0.342], [3.948, 10.107, 0.471], [10.19, 13.687, 9.53], [6.163, 4.515, 6.038], [10.872, 13.373, 13.465], [4.846, 8.217, 5.592], [5.742, 1.518, 4.304], [8.689, 7.415, 5.202], [14.145, 9.627, 7.691], [11.638, 8.967, 2.465], [0.392, 3.947, 8.863], [13.732, 13.487, 4.204], [3.613, 2.961, 13.35], [7.329, 13.781, 10.217], [1.476, 5.338, 5.497], [6.843, 7.171, 8.781], [7.19, 8.076, 1.357], [3.763, 5.585, 2.404], [14.156, 1.242, 12.946], [6.295, 14.06, 0.085], [10.554, 3.732, 1.385], [7.837, 6.526, 11.877]], "Se": [[1.637, 5.513, 0.628], [4.306, 11.407, 12.431], [13.37, 4.482, 11.024], [2.824, 3.713, 3.967], [12.008, 11.373, 12.164], [4.808, 0.808, 12.439], [6.965, 10.595, 0.697], [8.927, 8.543, 10.255], [11.816, 2.562, 3.264], [6.195, 3.918, 9.462], [6.185, 6.122, 3.99], [9.055, 7.166, 14.032], [13.515, 12.601, 6.607], [12.106, 7.929, 11.617], [8.733, 10.393, 4.043], [13.908, 1.389, 8.982], [6.608, 11.339, 9.383], [3.134, 9.947, 6.951], [1.165, 13.283, 12.12], [12.717, 4.062, 0.002], [9.804, 1.753, 8.441], [2.576, 7.335, 4.158], [6.346, 4.297, 13.094], [12.42, 4.265, 7.413], [2.352, 12.546, 1.553], [7.312, 9.012, 6.922], [12.69, 7.587, 0.538], [1.603, 9.271, 13.61], [12.986, 14.217, 0.687], [9.135, 12.268, 7.084], [5.086, 7.664, 14.145], [8.543, 5.339, 6.838], [4.98, 8.282, 10.336], [3.523, 13.293, 8.702], [11.682, 10.054, 8.48], [10.107, 5.996, 2.669], [9.588, 4.744, 11.171], [3.329, 13.719, 4.886], [10.585, 10.4, 0.604], [1.725, 1.649, 0.5], [11.233, 7.619, 5.873], [13.711, 5.876, 3.794], [6.481, 0.7, 7.199], [13.769, 10.504, 2.811], [0.173, 1.703, 5.039], [0.057, 7.08, 8.475], [4.99, 2.206, 1.74], [4.532, 6.171, 7.427], [7.859, 12.731, 12.555], [2.462, 3.006, 10.953], [3.157, 2.614, 7.245], [7.979, 2.795, 4.106], [0.816, 10.317, 10.063], [11.096, 13.457, 3.86], [8.36, 1.383, 0.283], [11.087, 0.939, 11.679], [6.902, 13.438, 4.017], [4.777, 10.287, 3.542]]}}, "structure_relaxed_by_dft": {"cubic_cell_side_angstrom": 14.38, "positions_angstrom": {"Sb": [[3.827, 10.989, 9.687], [11.21, 11.521, 5.593], [11.516, 5.136, 4.873], [9.414, 11.956, 1.92], [12.368, 1.637, 7.075], [6.524, 3.977, 1.311], [7.646, 2.853, 11.754], [1.744, 0.511, 7.073], [8.772, 0.369, 5.721], [1.131, 7.76, 1.28], [6.434, 9.854, 12.084], [14.342, 3.578, 2.109], [13.508, 12.586, 10.523], [0.247, 6.879, 11.261], [4.343, 2.236, 9.636], [5.149, 12.749, 6.666], [11.441, 7.592, 9.442], [2.56, 11.399, 3.991], [14.004, 11.519, 0.593], [3.766, 10.103, 0.501], [10.166, 13.796, 9.408], [6.174, 4.566, 5.849], [10.41, 13.554, 13.301], [4.652, 8.352, 5.734], [5.792, 1.418, 4.282], [8.724, 7.509, 5.305], [14.317, 9.708, 7.826], [11.867, 8.845, 2.573], [0.371, 3.939, 8.981], [13.994, 13.627, 4.308], [3.493, 2.8, 13.477], [7.304, 13.824, 10.174], [1.585, 5.484, 5.495], [6.768, 7.11, 8.767], [7.458, 8.221, 1.295], [4.048, 5.761, 2.104], [14.072, 0.916, 13.293], [6.344, 0.024, 0.148], [10.604, 3.747, 1.344], [8.077, 6.618, 11.948]], "Se": [[1.793, 5.332, 0.477], [4.576, 11.558, 12.864], [13.311, 4.646, 10.997], [3.151, 4.078, 3.888], [11.613, 11.563, 12.014], [4.789, 0.729, 12.489], [7.364, 10.773, 0.766], [9.153, 8.492, 10.408], [11.95, 2.522, 3.167], [6.316, 3.947, 9.601], [6.15, 6.465, 4.068], [9.301, 7.179, 14.159], [13.748, 12.809, 6.742], [12.45, 8.144, 11.763], [9.267, 10.426, 3.989], [14.096, 1.396, 9.106], [6.586, 11.37, 9.485], [3.278, 10.333, 7.237], [0.941, 13.213, 12.304], [12.838, 4.071, 0.031], [9.906, 1.765, 8.307], [2.178, 7.852, 4.779], [6.026, 4.445, 13.131], [12.602, 4.207, 7.427], [2.222, 12.307, 1.484], [7.412, 9.047, 7.042], [13.067, 7.601, 0.577], [1.829, 9.048, 13.484], [12.936, 13.956, 0.905], [9.157, 12.433, 6.993], [5.525, 7.936, 13.957], [8.463, 5.403, 6.896], [4.915, 8.431, 10.408], [3.769, 13.588, 8.774], [11.77, 10.037, 8.5], [10.228, 5.986, 2.724], [9.612, 4.581, 11.499], [3.379, 13.836, 4.928], [11.13, 10.432, 0.612], [1.624, 1.423, 0.522], [11.337, 7.555, 5.984], [13.89, 5.846, 3.785], [6.558, 0.713, 7.122], [13.816, 10.549, 3.106], [0.293, 1.725, 5.057], [0.275, 7.213, 8.613], [4.905, 1.908, 1.668], [4.527, 6.276, 7.557], [7.914, 12.829, 12.52], [2.457, 3.394, 11.112], [3.179, 2.757, 7.297], [7.846, 3.009, 4.125], [0.713, 10.529, 10.186], [11.365, 13.63, 4.019], [8.273, 1.71, 0.182], [10.802, 1.008, 11.582], [7.115, 13.603, 3.861], [4.881, 10.497, 3.681]]}}, "run_times": ["melt and quench on a learned NEP in LAMMPS, and an anneal on PET-MAD-S 1.6, 6 runs (98 to 102 atoms): 839 to 1,061 s each on 4 vCPUs (AMD EPYC).", "r²SCAN+rVV10 relaxation in VASP, 5 runs (98 to 102 atoms): 662 to 2,339 s each on 16 vCPUs (AMD EPYC).", "r²SCAN response to a field in VASP, 3 runs (98 to 102 atoms): 896 to 1,610 s each on 16 vCPUs (AMD EPYC, Intel Xeon).", "r²SCAN+rVV10 force constants in VASP, 3 runs (98 to 102 atoms): 415 to 604 s each on 16 vCPUs (AMD EPYC).", "r²SCAN+rVV10 elastic constants in VASP, 4 runs (98 to 102 atoms): 655 to 1,092 s each on 16 vCPUs (AMD EPYC, Intel Xeon).", "HSE06 levels in VASP, 3 runs (98 to 102 atoms): 147 to 196 s each on 16 vCPUs (AMD EPYC, Intel Xeon).", "r²SCAN optical spectrum in VASP, 3 runs (98 to 102 atoms): 347 to 614 s each on 16 vCPUs (AMD EPYC, Intel Xeon).", "r²SCAN+rVV10 elastic constants in VASP, with no result: 1,544 s on 16 vCPUs (AMD EPYC)."]}